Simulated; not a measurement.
{"formula": "Au6GaGe", "space_group": "P-1", "property": "optical response and colour of a metal", "method": {"name": "r²SCAN", "program": "dft", "known_error": "In our tests on 21 metals, its reflectance near 633 nm missed the measured one by 4 percentage points in the median, but by 19 to 28 in copper, TiN and AuAl₂, and in an earlier test by 38 in VN."}, "notes": ["The spectrum is that of independent particles, without local fields or spin–orbit coupling. The free electrons' damping isn't calculated, but taken as 0.1 eV. The transitions between bands are smeared by 0.1 eV, and their lifetimes, which would smooth peaks and dips, are left out.", "A reflectance is a flat surface's at normal incidence, and the colour is that of its mirror reflection in daylight. They and ε are means over polarisations. The film is free-standing and has that mean ε, and the sunlight is AM1.5G. The sphere is far smaller than the wavelength, and a value for a range is a mean over photon energy.", "r²SCAN puts the filled d bands of Au too high, so any transitions from them begin too low, in a true metal by some tenths of an eV.", "The lowest plasmon is taken as the first energy at which ε₁ rises through zero with an ε₂ under 2, or under 5 if that zero is sharp. The strongest peak of energy loss can lie far higher. Over 8 eV ε₁ often grazes zero, so the plasmon can be many eV wide, and another zero could have counted. Its energy hasn't been tested against measurement."], "values": {"unscreened_plasma_energy_of_free_electrons_eV": 6.14, "least_unscreened_plasma_energy_over_polarisations_eV": 5.4, "polarisation_of_plasmon_and_onset": "in the direction in which the crystal conducts best", "lowest_plasmon_eV": 10.82, "interband_onset_eV": null, "reflectance_percent": {"450 nm": 70, "550 nm": 75, "633 nm": 76, "650 nm": 76}, "permittivity_at_633_nm": {"ε1": -21, "ε2": 20}, "interband_ε2": {"0.5 eV": 91, "0.75 eV": 78, "1 eV": 64, "1.25 eV": 44, "1.5 eV": 33, "2 eV": 19, "3 eV": 7.7, "5 eV": 5.5}, "plasmonic_quality_−ε1/ε2_at_633_nm": 1.0, "colour_CIELAB": {"L*": 89, "a*": -1, "b*": 4, "C*": 4}, "sunlight_absorbed_by_an_opaque_piece_percent": 24, "daylight_through_a_10_nm_film_percent": 22, "width_of_hyperbolic_range_eV": 0.0, "absorption_of_a_small_sphere_in_water_um2_per_um3": {"400 to 700 nm": 15, "700 to 1350 nm": 2.5}, "mean_interband_ε2_from_800_to_2500_nm": 61}, "structure": {"cell": {"a": 5.38, "b": 5.7, "c": 5.694, "alpha": 63.7, "beta": 73.48, "gamma": 75.02}, "sites": [["Au", "2i", 0.0076, 0.4983, 0.2494], ["Au", "2i", 0.2496, 0.96, 0.5383], ["Au", "2i", 0.5089, 0.247, -0.0001], ["Ga", "1a", 0, 0, 0], ["Ge", "1h", 0.5, 0.5, 0.5]], "relaxed_in": "r²SCAN", "starting_structure": "a calculated one from the Alexandria database"}, "ground_state": {"method": "r²SCAN", "program": "dft", "energy_above_hull_meV_per_atom": 95, "magnetic_order": "none"}, "notes_on_the_results": {"notes": ["The free electrons' plasma energy is 6.14 eV (6.6 at 46° from b, 6.3 at 38° from c and 5.4 at 29° from a). The plasmon is given for light polarised in the direction in which the crystal conducts best. With the transitions between bands, the lowest plasmon lies at 10.82 eV, where that polarisation's ε₁ rises through zero and ε₂, with the free electrons' part, is 1.7.", "For light polarised in the direction in which the crystal conducts best, the ε₂ of the transitions between bands is already over 1 at 0.3 eV, the lowest energy that is looked at, so no onset is given. A clear window, in which it stays under 1 just above the plasmon, is looked for only where the plasmon lies under 5 eV.", "At 633 nm, depending on the polarisation, the reflectance runs from 74 to 78%, a contrast of 4 points.", "The absorption of a small sphere of it in water has no strong, clear peak between 0.5 and 5 eV, but rises to 89 μm² per μm³ by 5 eV. The sphere's plasmon needs ε₁ near −3.5 and a small ε₂.", "The remaining notes are on the crystal's structure and ground state.", "Another structure of this formula, one from Alexandria in space group P-1 too but with its atoms arranged differently, lies 21 meV per atom below the crystal."]}, "run_times": {"this_property": ["r²SCAN single point with independent-particle optics (8 atoms, 441 k-points, 116 bands, k·p interpolation between the k-points): 56 s on 16 vCPUs (AMD EPYC)."]}}